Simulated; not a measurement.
{"formula": "YPO4", "space_group": "I4_1/amd", "property": "the optical frequencies, with the atoms that move in each", "method": {"name": "lattice dynamics at Γ, starting from the crystal as relaxed in PBEsol", "program": "our DFT code", "run_in": "PBEsol", "as_run": ["Our DFT code calculated the vibrations at Γ by perturbation theory in PBEsol, for the relaxed crystal."], "in_general": "The harmonic frequencies at the zone centre of the primitive cell are calculated in the ground state's own method and magnetic order, for a metal or an insulator. They leave out the longitudinal shift, anharmonicity and the rest of the zone, so they can't show that a crystal is stable. Against 15 or more crystals' measurements, r²SCAN's and HSE06's highest frequency was typically 2 or 3% off, more if soft. Our DFT code gives the force constants, or VASP the forces on displaced atoms, from which our own scripts take them. The scripts impose the crystal's symmetry and the acoustic sum rule, and find the modes."}, "notes": ["Our DFT code calculated the vibrations at Γ by perturbation theory in PBEsol, for the relaxed crystal."], "values": {"lowest_optical_vibration_at_Γ_in_cm⁻¹": 111, "highest_vibration_at_Γ_without_the_longitudinal_shift_in_cm⁻¹": 1036}, "structure": {"origin_choice": 2, "cell": {"a": 6.891, "c": 6.002}, "sites": [["Y", "4a", 0, 0.75, 0.125], ["P", "4b", 0, 0.25, 0.375], ["O", "16h", 0, 0.0745, 0.2138]], "relaxed_in": "PBEsol", "starting_structure": "a measured one from the Crystallography Open Database"}, "notes_on_the_results": {"notes": ["Optical vibrations at Γ in cm⁻¹, each with the element that has the largest share of its kinetic energy: 111 (100% O), 149 (×2, 52% O), 180 (83% Y), 203 (×2, 58% Y), 218 (×2, 46% Y), 220 (100% O), 289 (×2, 69% O), 298 (49% Y), 305 (60% O), 310 (100% O), 328 (×2, 92% O), 392 (100% O), 465 (100% O), 491 (×2, 71% O), 534 (100% O), 549 (×2, 77% O), 607 (65% O), 625 (70% O), 956 (100% O), 966 (×2, 59% O), 969 (100% O), 997 (×2, 59% O), 1036 (60% O), 1036 (55% O). In a polar crystal these are the transverse frequencies.", "Each element's frequency in cm⁻¹, if one of its atoms moved in every primitive cell, all in step, with the other atoms held, as a root mean square over sites and directions: Y 204, P 716 and O 577. The root mean square of all the frequencies at Γ, with the three acoustic ones as zero, is 561 cm⁻¹."]}, "run_times": {"this_calculation": ["Our DFT code, PBEsol DFPT Γ-point phonons with their ground state (12 atoms, 4×4×4 k-mesh): 22 s on 4 vCPUs (Intel Xeon)."]}}